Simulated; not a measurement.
{"formula": "BaS", "space_group": "Fm-3m", "property": "relaxed structure and ground state", "method": {"name": "r²SCANh", "program": "dft", "in_general": "The crystal is relaxed with density functional theory in a plane-wave PAW code, using r²SCANh, a hybrid of r²SCAN with a tenth of exact exchange, with spin. DFT starts from a learned potential's guess (PET-MAD or PET-OMat) where that lies near the starting structure, and from the starting structure too where the guess goes far. A few collinear magnetic orders are tried wherever a moment survives, and the relaxation keeps the starting symmetry unless such an order lowers it. All this is at 0 K, for perfectly ordered crystals, without zero-point energy, spin–orbit coupling, a Hubbard U or long-range dispersion forces. Here r²SCAN relaxes each crystal first and searches its magnetic orders. r²SCANh then relaxes it again on a coarser k-mesh, and its energy is corrected to the usual mesh by the change that r²SCAN shows between the two. That leaves an error of about 2 meV per atom in an insulator, and up to 20 in a metal. Where both functionals give a crystal no moments and a gap of over 0.15 eV, and r²SCAN shows that the coarser mesh displaces its structure, that is corrected in the same way."}, "values": {"volume_Å3_per_atom": 33.16, "density_g_per_cm3": 4.24, "formation_energy_eV_per_atom": -2.472, "band_gap_eV": 3.15, "least_direct_gap_eV": 3.28, "magnetic_order": "none"}, "structure": {"cell": {"a": 6.425}, "sites": [["Ba", "4a", 0, 0, 0], ["S", "4b", 0.5, 0.5, 0.5]], "relaxed_in": "r²SCANh", "starting_structure": "a measured one from the Crystallography Open Database", "before_relaxation": {"space_group": "Fm-3m", "cell": {"a": 6.388}, "sites": [["Ba", "4a", 0, 0, 0], ["S", "4b", 0.5, 0.5, 0.5]]}}, "measured": ["Measured at an unlisted temperature: a = 6.388 Å (Wyckoff, Crystal Structures, volume 1, 1963; COD 9008600). The relaxed volume is 1.8% larger."], "notes_on_the_results": {"notes": ["Relaxed BaS: space group Fm-3m, 2 atoms in the primitive cell, 33.16 Å³ per atom, 4.24 g/cm³", "Neighbours: Ba has 6 S at 3.21 Å [BaS₆ octahedron]. S has 6 Ba at 3.21 Å.", "Formation energy: −2.472 eV per atom, from bcc Ba (space group Im-3m) and orthorhombic S₈ (space group Fddd).", "Magnetism: no moments.", "r²SCAN had relaxed the crystal to 33.16 Å³ per atom.", "Band gap (r²SCANh): 3.15 eV, indirect, from Γ to X. The least direct gap is 3.28 eV, at X. On this structure r²SCAN's gap is 2.58 eV, and its least direct gap is 2.69 eV."]}, "run_times": {"this_calculation": ["r²SCAN single point, 3 runs (2 atoms): from 1 s (4×4×4 k-mesh) to 4 s (5×5×5 k-mesh, spin-polarised) on 4 vCPUs (Intel Xeon), summing to 7 s.", "r²SCAN relaxation (2 atoms, 5×5×5 k-mesh, 4 steps): 4 s on 4 vCPUs (Intel Xeon 6975P-C).", "r²SCANh relaxation (2 atoms, 4×4×4 k-mesh, 2 steps): 4 s on 16 vCPUs (Intel Xeon).", "r²SCAN single point with band energies, 3 runs (2 atoms, 5×5×5 k-mesh): from 1 s (bands at 12 k-points) to 3 s (bands at 47 k-points) on 4 vCPUs (Intel Xeon), summing to 5 s.", "r²SCANh single point with band energies (2 atoms, 5×5×5 k-mesh, bands at 2 k-points): 5 s on 16 vCPUs (Intel Xeon).", "Together these used 3.5 vCPU-minutes."]}}